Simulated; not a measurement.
{"formula": "Mn2FeV3(PO4)6", "space_group": "P1", "property": "band gap", "method": {"name": "HSE06, without phonons or spin–orbit coupling", "program": "dft", "known_error": "In our tests on 44 magnetic insulators of 3d metals, HSE06 missed the measured gap, mostly an edge of absorption, by 0.7 eV on average, and was usually too wide."}, "notes": ["Whether the gap is direct is judged in the zone of the magnetic cell, which is twice as large as the crystal's primitive cell and folds its bands.", "HSE06 can hold up moments and open a false gap in a compound that is really a metal, as many with one d electron or a mixed valence are.", "The remaining notes are on the crystal's structure and ground state.", "r²SCAN+U can choose the wrong magnetic order, or give one to a crystal that really has none.", "With a U, an order of the d orbitals can distort a crystal far more than it really does."], "caution": "The crystal's structure or ground state is in some doubt; see the notes after the results.", "values": {"band_gap_eV": 1.82, "gap_type": "direct", "least_direct_gap_eV": 1.82, "sizes_of_the_largest_moments_within_atomic_spheres_μB": {"Mn": 4.33, "Fe": 4.04, "V": 1.51}}, "structure": {"cell": {"a": 8.498, "b": 8.506, "c": 8.525, "alpha": 60.18, "beta": 60.32, "gamma": 60.31}, "sites": [["Mn", "1a", 0, 0, 0], ["Mn", "1a", 0.499, 0.5, 0.4973], ["Fe", "1a", 0.8542, 0.8554, 0.8543], ["V", "1a", 0.1432, 0.1444, 0.1434], ["V", "1a", 0.3549, 0.3563, 0.3548], ["V", "1a", 0.6426, 0.641, 0.6405], ["P", "1a", 0.0424, 0.4576, 0.7489], ["P", "1a", 0.2486, 0.9607, 0.5402], ["P", "1a", 0.4563, 0.7508, 0.0418], ["P", "1a", 0.5401, 0.2497, 0.9601], ["P", "1a", 0.749, 0.0424, 0.4564], ["P", "1a", 0.9593, 0.5406, 0.2475], ["O", "1a", 0.0054, 0.3817, 0.1786], ["O", "1a", 0.0131, 0.6183, 0.801], ["O", "1a", 0.0643, 0.262, 0.9149], ["O", "1a", 0.0865, 0.9522, 0.7325], ["O", "1a", 0.1171, 0.4934, 0.3189], ["O", "1a", 0.1806, 0.0066, 0.3809], ["O", "1a", 0.2379, 0.4334, 0.5836], ["O", "1a", 0.2601, 0.9164, 0.0677], ["O", "1a", 0.3197, 0.1186, 0.4934], ["O", "1a", 0.381, 0.1821, 0.0038], ["O", "1a", 0.4115, 0.7669, 0.5494], ["O", "1a", 0.4314, 0.5845, 0.2378], ["O", "1a", 0.4872, 0.7014, 0.8798], ["O", "1a", 0.4935, 0.3202, 0.1176], ["O", "1a", 0.5505, 0.4127, 0.766], ["O", "1a", 0.5836, 0.2385, 0.4323], ["O", "1a", 0.6171, 0.8022, 0.0145], ["O", "1a", 0.6974, 0.8807, 0.4864], ["O", "1a", 0.7332, 0.0876, 0.951], ["O", "1a", 0.7656, 0.5494, 0.4087], ["O", "1a", 0.8013, 0.0123, 0.6174], ["O", "1a", 0.8812, 0.4904, 0.6945], ["O", "1a", 0.9149, 0.0664, 0.2612], ["O", "1a", 0.9521, 0.7335, 0.0851]], "relaxed_in": "r²SCAN+U (U = 1.7 eV on Mn, 2.5 eV on Fe and 1 eV on V)", "starting_structure": "a calculated one from the Materials Project"}, "ground_state": {"method": "r²SCAN+U", "program": "dft", "energy_above_hull_meV_per_atom": 0, "band_gap_eV": 0.53, "magnetic_order": "antiferromagnetic", "kind_of_order_is_decided_in_this_method": false}, "notes_on_the_results": {"notes": ["The remaining notes are on the crystal's structure and ground state.", "The crystal's structure is within 0.1 Å of space group R3.", "The crystal's relaxation began in space group R3 with 36 atoms in the primitive cell, and didn't keep that symmetry.", "The magnetic order is undecided, since the lowest states are too close to rank with confidence."]}, "run_times": {"this_property": ["HSE06 single point with band energies (72 atoms, 6 k-points, bands at 8 k-points, spin-polarised): 5.6 min on 32 vCPUs (AMD EPYC)."]}}